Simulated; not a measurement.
{"material": "amorphous Si₂₄Ge₂₂S₄₈Te₆", "nominal_atomic_percent": {"Ge": 22.0, "S": 48.0, "Si": 24.0, "Te": 6.0}, "how_its_cells_were_made": "A learned potential (a NEP) cooled 6 melts of about 100 atoms (starting temperature 1200 K) at 0.7 K/ps, under 0.3 GPa, and another, PET-MAD, annealed them. VASP, in r²SCAN+rVV10 without spin, then relaxed each glass's atoms and volume at 0 K. The melts were cooled under a load, which was chosen to bring six trial glasses near their measured densities. So fast a quench leaves more disorder than a real glass has, and the composition may really crystallise or unmix.", "cell": "Number 4 of 6. One cell's values scatter about the glass's.", "atoms_in_the_cell": {"Ge": 22, "S": 48, "Si": 24, "Te": 6}, "structure": {"method": "A learned potential's quench, last relaxed in r²SCAN+rVV10 by our DFT code.", "cubic_cell_side_angstrom": 14.009, "positions_angstrom": {"Ge": [[0.43, 13.95, 9.23], [2.13, 0.92, 10.72], [7.9, 13.18, 9.31], [5.92, 2.67, 9.74], [0.18, 4.07, 9.83], [13.99, 10.41, 7.68], [10.37, 13.16, 8.96], [1.27, 2.97, 11.73], [3.9, 1.27, 9.07], [12.45, 5.3, 13.29], [6.92, 0.83, 13.49], [12.88, 1.25, 0.31], [11.65, 0.1, 12.52], [8.1, 1.64, 9.52], [0.92, 13.49, 5.24], [12.13, 0.48, 10.12], [9.48, 1.08, 13.1], [2.98, 1.99, 6.73], [13.69, 6.11, 11.12], [1.82, 11.94, 8.62], [12.01, 2.94, 9.05], [4.39, 10.84, 10.8]], "S": [[1.26, 1.01, 3.49], [13.96, 6.59, 7.22], [0.62, 9.61, 5.57], [3.37, 13.73, 5.66], [4.51, 12.41, 12.53], [1.88, 7.28, 1.65], [6.82, 10.83, 4.26], [5.35, 8.07, 2.19], [9.86, 9.35, 12.39], [10.96, 13.92, 6.87], [9.83, 11.35, 5.43], [1.36, 13.25, 13.75], [0.67, 9.71, 13.66], [12.58, 7.87, 10.25], [4.54, 13.61, 2.42], [11.95, 13.73, 3.61], [4.94, 4.33, 6.85], [6.73, 10.17, 13.89], [1.25, 3.92, 1.32], [2.06, 4.34, 8.5], [4.66, 5.04, 1.12], [4.33, 2.61, 3.63], [8.14, 8.84, 6.99], [0.17, 11.82, 2.51], [9.75, 2.17, 4.57], [9.68, 5.78, 5.8], [2.88, 4.5, 12.24], [3.17, 10.63, 1.53], [3.84, 8.26, 12.97], [1.86, 11.21, 10.86], [7.04, 2.08, 1.47], [4.78, 6.13, 10.05], [7.03, 7.08, 13.01], [7.4, 9.53, 10.37], [8.52, 12.55, 11.52], [1.73, 7.48, 10.12], [7.75, 5.83, 8.49], [11.38, 8.76, 6.54], [10.72, 10.87, 9.31], [3.16, 6.04, 4.28], [3.83, 1.87, 0.11], [12.54, 6.97, 4.07], [8.64, 13.27, 2.64], [9.31, 8.41, 3.61], [7.45, 13.89, 5.94], [6.43, 6.71, 5.01], [8.71, 2.62, 7.56], [3.52, 7.5, 7.22]], "Si": [[12.76, 13.22, 1.69], [3.32, 0.72, 3.78], [3.09, 3.87, 0.24], [9.22, 10.66, 10.79], [5.66, 8.33, 0.08], [1.33, 11.4, 0.79], [7.93, 6.76, 6.56], [5.05, 1.61, 1.89], [3.79, 6.58, 2.29], [0.08, 8.12, 8.74], [10.14, 0.7, 3.1], [8.21, 12.43, 4.58], [8.49, 9.74, 5.06], [9.03, 2.77, 11.49], [4.57, 6.2, 5.88], [13.96, 3.32, 13.7], [9.25, 1.02, 6.31], [5.86, 4.85, 8.71], [13.27, 8.03, 5.79], [2.56, 12.96, 12.0], [7.76, 8.99, 12.41], [10.68, 7.48, 4.98], [2.47, 8.93, 0.46], [3.01, 6.23, 8.89]], "Te": [[0.32, 1.49, 7.12], [6.59, 3.36, 12.22], [10.59, 2.38, 1.21], [11.47, 11.94, 13.98], [10.82, 4.57, 11.07], [4.59, 12.68, 8.66]]}}, "density": {"method": "The volume that VASP's r²SCAN+rVV10 gave after the learned potential's quench.", "known_error": "It was about 4% under the measured density in 32 chalcogenide glasses and films.", "g_per_cm3": 2.76}, "thermal_conductivity": {"method": "Calculated by the harmonic theory of Allen and Feldman, in r²SCAN+rVV10 without spin, by our plane-wave PAW DFT code. That relaxed the cell's atoms again at its volume, to 0.003 eV/Å, and found its force constants by perturbation theory, at 300 eV and Γ. They were interpolated to 4×4×4 wavevectors. The long-ranged forces of the Born charges are left out in this cell, and the levels there are smeared by 0.05 eV. A mode's diffusivity sums its couplings to the others by the heat flux, and we gave that sum's delta function a Gaussian's standard deviation of 0.67 meV, which is four spacings of the lower half of the modes. The modes have Bose–Einstein statistics, and the structure is frozen at every temperature. Anharmonicity, the long free paths of sound waves, any electrons' heat and a film's interfaces are left out.", "known_error": "It usually reads low, and it failed its check on changes. For about 35 chalcogenide glasses and films at room temperature, it gave a median of about 0.75 of the measured value, and 0.6 to 1.15 for eight in ten. Most bulk selenides read about 0.7, as did Ge₂Sb₂Te₅, the best-measured film, while one laboratory's films and two Te-rich glasses mostly read high. It followed the changes among bulk Ge–Ga–Se glasses, but among like tellurides it did worse than assuming none. Other temperatures are unchecked, and many such glasses soften or crystallise below 600 K.", "at_300_k_w_per_m_k": 0.194, "along_x_y_and_z_at_300_k_w_per_m_k": [0.212, 0.179, 0.191], "by_temperature_w_per_m_k": {"100 K": 0.153, "150 K": 0.173, "200 K": 0.184, "250 K": 0.19, "300 K": 0.194, "400 K": 0.198, "500 K": 0.201, "600 K": 0.202}, "notes_on_the_results": {"cautions": ["Its response to a field was very uneven, or off by over 10% by the program's estimate, so it was run again without the field."]}}, "run_times": ["r²SCAN+rVV10 relaxation, perturbation theory with a field and Allen–Feldman sums in our DFT code (100 atoms): 540 s on 16 vCPUs (AMD EPYC).", "r²SCAN+rVV10 relaxation, perturbation theory and Allen–Feldman sums in our DFT code (100 atoms): 499 s on 16 vCPUs (AMD EPYC)."]}